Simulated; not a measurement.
{"formula": "MoO2(NO3)2", "space_group": "P2_1/c", "property": "band gap under pressure", "method": {"name": "r²SCAN+rVV10, from cells of slightly less and more volume with the shape and atoms relaxed, at 0 K", "program": "dft", "known_error": "In our tests of r²SCAN on nine mostly stiff crystals without moments, the gap's dE/d ln V was on average 1.0 eV from the measured one and its dE/dP 7 meV per GPa, though a soft crystal's error per GPa can be many times that."}, "notes": ["Its molecules, chains or layers are only weakly bound to one another, so the modulus, and any slope per GPa, is rough.", "The remaining notes are on the crystal's structure and ground state.", "In a wide-gap oxide of Ti, V, Nb, Ta, Mo or W, the gap in r²SCAN+rVV10 is typically 0 to 15% below the measured edge of absorption, by our tests."], "caution": "Some of these results are doubtful; see the notes after them.", "structure": {"cell": {"a": 8.293, "b": 5.155, "c": 14.61, "beta": 111.8}, "sites": [["Mo", "4e", 0.0618, 0.141, 0.1714], ["N", "4e", 0.2234, 0.6689, 0.9571], ["N", "4e", 0.3541, 0.1283, 0.7736], ["O", "4e", 0.022, 0.6282, 0.733], ["O", "4e", 0.0757, 0.5519, 0.9286], ["O", "4e", 0.1359, 0.0098, 0.0898], ["O", "4e", 0.2092, 0.6103, 0.4113], ["O", "4e", 0.2403, 0.0321, 0.695], ["O", "4e", 0.3037, 0.149, 0.2947], ["O", "4e", 0.3536, 0.5878, 0.0159], ["O", "4e", 0.4872, 0.0265, 0.821]], "relaxed_in": "r²SCAN+rVV10", "starting_structure": "a calculated one from the Materials Project"}, "values": {"gap_slope_with_pressure_meV_per_GPa": -79.2, "gap_slope_with_log_volume_eV": 0.82, "least_direct_gap_slope_with_log_volume_eV": 0.82, "hydrostatic_bulk_modulus_GPa": 10.4}, "ground_state": {"method": "r²SCAN+rVV10", "program": "dft", "energy_above_hull_meV_per_atom": 0, "band_gap_eV": 3.2, "magnetic_order": "none"}, "notes_on_the_results": {"notes": ["With 2% less and more volume (steps of 0.02 in ln V), and the shape and atoms relaxed, the pressure changes by +0.23 and −0.19 GPa, which is a bulk modulus of 10.4 GPa. Each 1% of volume changes a by 0.13%, b by 0.36% and c by 0.28%, and the angles too.", "The r²SCAN+rVV10 gap changes by −17 meV when squeezed and by +16 meV when stretched, so dE/d ln V is 0.82 eV and dE/dP is −79.2 meV per GPa.", "The gap stays direct, so the least direct gap has nearly the same slope.", "A slope of under 1 eV in the volume is within the method's error, so even its sign is unsure."]}, "run_times": {"this_property": ["r²SCAN+rVV10 relaxation in a fixed cell, 9 runs (44 atoms, 72 k-points): from 44 s (1 step) to 1.8 min (8 steps) on 16 vCPUs (AMD EPYC), summing to 10 min.", "r²SCAN+rVV10 single point with band energies, 3 runs (44 atoms, 18 k-points, bands at 32 k-points): 15 to 20 s each on 16 vCPUs (AMD EPYC), summing to 51 s.", "Together these used 2.9 vCPU-hours."]}}